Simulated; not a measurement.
{"formula": "La2Ni4IrSn3", "space_group": "P-4m2", "property": "Mössbauer parameters", "of": {"nucleus": "119Sn"}, "method": {"name": "r²SCAN", "program": "dft", "known_error": "In our tests its isomer shifts missed 27 measured ones by 0.12 mm/s on average, and its splittings were typically a quarter off, and too large for tin(II)."}, "notes": ["The parameters are for atoms at rest. Velocities are for the γ ray of 23.87 keV. The splitting has the sign of eQVzz, for the excited level's tabulated quadrupole moment Q of −132 mb (Stone, IAEA, INDC(NDS)-0833, 2021). A site's number counts its element's sites in the structure's order.", "The hyperfine field rests on the calculated magnetic order, leaves out its orbital and dipolar parts, and isn't given as a value. At Sb in Pd₂MnSb it was 15% too large (Phys. Rev. C 13, OSTI 7362589).", "The isomer shift is against CaSnO₃ or SnO₂, from the density at the nucleus by a straight line that is fitted to the measured shifts of 27 sites. How well it ranks similar crystals hasn't been tested.", "Spin–orbit coupling is left out, which can move the gradients at and beside Ir and Sn. In our tests it moved some heavy elements' by next to nothing, and Bi's in Bi₂Se₃ by over half.", "The gradients are those of the magnetic state, whose order, uneven filling of the orbitals or slight distortion can give a site a gradient or an asymmetry that the structure's symmetry forbids.", "The remaining notes are on the crystal's structure and ground state.", "The magnetic orders were compared without spin–orbit coupling, which is strong on Ir, and can change which is lowest."], "caution": "The crystal's structure or ground state is in some doubt; see the notes after the results.", "structure": {"cell": {"a": 4.335, "c": 10.357}, "sites": [["La", "2g", 0, 0.5, 0.2555], ["Ni", "1a", 0, 0, 0], ["Ni", "1b", 0.5, 0.5, 0], ["Ni", "2g", 0, 0.5, 0.6264], ["Ir", "1c", 0.5, 0.5, 0.5], ["Sn", "1d", 0, 0, 0.5], ["Sn", "2g", 0, 0.5, 0.8747]], "relaxed_in": "r²SCAN", "starting_structure": "a calculated one from the Alexandria database"}, "values": {"sites": {"Sn1": {"isomer_shift_mm_per_s": 1.69, "quadrupole_splitting_mm_per_s": 0.7, "Vzz_1e21_V_per_m2": -8.4, "asymmetry": 0, "Vzz_axis": "along c", "contact_hyperfine_field_T": null}, "Sn2": {"isomer_shift_mm_per_s": 1.71, "quadrupole_splitting_mm_per_s": -0.15, "Vzz_1e21_V_per_m2": 1.76, "asymmetry": 0.24, "Vzz_axis": "along c (towards a neighbouring Ni)", "contact_hyperfine_field_T": null}}, "mean_isomer_shift_mm_per_s": 1.7}, "ground_state": {"method": "r²SCAN", "program": "dft", "energy_above_hull_meV_per_atom": 102, "magnetic_order": "ferromagnetic", "kind_of_order_is_decided_in_this_method": false}, "notes_on_the_results": {"notes": ["At Sn1 the calculation gives a contact hyperfine field of +14.0 T, counted as positive along the crystal's net spin moment.", "At Sn2 the calculation gives a contact hyperfine field of +1.7 T, counted as positive along the crystal's net spin moment.", "By Löwdin's projections, Sn1's valence shell holds 1.40 s and 3.04 p electrons, of which the p orbital along the axis of Vzz holds 1.05 electrons, and the two across it 1.00 each on average; Sn2's valence shell holds 1.42 s and 3.13 p electrons, of which the p orbital along the axis of Vzz holds 1.03 electrons, and the two across it 1.05 each on average. These counts move charge from anions to cations, so they compare only between sites with like neighbours, and to about 0.03 electron. In our tests an imbalance of under 0.2 electron followed the gradient poorly. In a few test crystals an s electron was worth about +3.6 mm/s of shift, and a p electron −0.4.", "The remaining notes are on the crystal's structure and ground state.", "The magnetic order is undecided, since the lowest states are too close to rank with confidence. DFT often gives a metal weak moments that the real one lacks, so this one's may not be real."]}, "run_times": {"this_property": ["r²SCAN single point with electric field gradients, 2 runs (10 atoms, spin-polarised): 50 s (968 k-points) and 82 s (2,000 k-points) on 16 vCPUs (AMD EPYC).", "r²SCAN single point (10 atoms, 512 k-points, spin-polarised): 2.0 min on 16 vCPUs (Intel Xeon).", "Together these used 67 vCPU-minutes."]}}